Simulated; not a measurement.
{"formula": "CsB3H8", "space_group": "Cmcm", "property": "electronic permittivity and Born charges", "method": {"name": "HSE06 perturbation theory, with the ions held, on the structure from r²SCAN", "program": "dft", "known_error": "In our tests of HSE06 on 19 crystals without moments, the electronic permittivity was typically 2% from the measured one, and at worst 35% too low."}, "notes": ["The indices and the reflectance, at normal incidence, hold well below the gap and above the vibrations, and the polarisability is by Clausius and Mossotti's relation. A single permittivity is a mean over directions, and the single index and the reflectance follow from the mean electronic permittivity. The principal indices are listed lowest first, and the birefringence is their spread.", "Tensors have x along a and y in the plane of a and b, and a Born tensor is that of the atom at its site's listed position, with a row for each direction of the field. An element's sites are numbered in the structure's order.", "The structure's stability wasn't tested in HSE06.", "The remaining notes are on the crystal's structure and ground state.", "The crystal's relaxation began in space group Ama2 with 24 atoms in the primitive cell, and ended within 0.03 Å of the higher symmetry of space group Cmcm.", "The gap in r²SCAN is typically 20 to 30% too narrow, by our tests."], "values": {"electronic_permittivity": 2.47, "refractive_index": 1.57, "principal_refractive_indices": [1.545, 1.573, 1.593], "birefringence": 0.048, "reflectance_below_the_gap": 0.049, "electronic_polarisability_Å3_per_formula_unit": 11.0, "electronic_permittivity_tensor": [[2.39, 0, 0], [0, 2.48, 0], [0, 0, 2.54]], "born_charges_e": [{"site": "Cs", "mean": 1.32, "tensor": [[1.35, 0, 0], [0, 1.31, 0], [0, 0, 1.29]]}, {"site": "B1", "mean": 0.68, "tensor": [[0.28, 0, 0], [0, 0.64, 0], [0, 0, 1.11]]}, {"site": "B2", "mean": 0.03, "tensor": [[0.27, 0, 0], [0, 0.08, 0.19], [0, 0.26, -0.25]]}, {"site": "H1", "mean": -0.19, "tensor": [[0.08, 0, 0], [0, -0.28, 0.12], [0, -0.11, -0.36]]}, {"site": "H2", "mean": -0.29, "tensor": [[-0.39, 0.11, 0], [0.21, -0.31, 0], [0, 0, -0.18]]}, {"site": "H3", "mean": -0.27, "tensor": [[-0.39, 0.08, 0.07], [0.12, -0.23, -0.13], [0.14, -0.14, -0.2]]}]}, "structure": {"cell": {"a": 7.37, "b": 8.6, "c": 8.83}, "sites": [["Cs", "4c", 0, 0.1777, 0.25], ["B", "4c", 0, 0.6008, 0.25], ["B", "8f", 0, 0.2217, 0.6479], ["H", "8f", 0, 0.3552, 0.5888], ["H", "8g", 0.1366, 0.5244, 0.25], ["H", "16h", 0.1385, 0.1639, 0.6013]], "relaxed_in": "r²SCAN", "starting_structure": "a measured one from the Crystallography Open Database"}, "ground_state": {"method": "r²SCAN", "program": "dft", "energy_above_hull_meV_per_atom": 41, "magnetic_order": "none"}, "run_times": {"this_property": ["HSE06 single point (24 atoms, 8 k-points): 9 s on 16 vCPUs (AMD EPYC).", "HSE06 DFPT permittivity and Born charges with their ground state (24 atoms, 8 k-points, further k-points of its own for the field's response): 26 s on 16 vCPUs (AMD EPYC).", "Together these used 9.3 vCPU-minutes."]}}